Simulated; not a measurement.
{"formula": "WPt6Ga", "space_group": "P4/mmm", "property": "plasma frequency and Fermi velocity", "method": {"name": "r²SCAN", "program": "The DFT code and BoltzTraP2 26.3.1", "known_error": "In our tests on 28 metals, its plasma frequencies missed the measured ones by 13% in the median and were mostly too high, most of all in the magnets Fe and FeSn, at 1.7 and 2.6 times the measured."}, "notes": ["BoltzTraP2 interpolated the bands from 3750 irreducible k-points. The sums over the Fermi surface are at 300 K, without spin–orbit coupling. The plasma frequency is Drude's, unscreened. All electrons are taken to have one mean free path λ, which isn't calculated. Correlations that make electrons heavier are left out.", "These are the figures of the magnetic order that is given, and can change much with that order."], "caution": "The crystal's structure or ground state is in some doubt; see the notes after the results.", "values": {"plasma_frequency_eV": 2.95, "rms_fermi_velocity_1e5_m_per_s": 2.95, "resistivity_times_mean_free_path_1e-16_ohm_m2": 18.6, "lowest_plasma_frequency_eV": 1.77, "highest_plasma_frequency_eV": 3.39, "resistivity_times_mean_free_path_along_best_axis_1e-16_ohm_m2": 14.2, "resistivity_times_mean_free_path_along_worst_axis_1e-16_ohm_m2": 48.3}, "structure": {"cell": {"a": 3.924, "c": 7.885}, "sites": [["W", "1a", 0, 0, 0], ["Pt", "1c", 0.5, 0.5, 0], ["Pt", "1d", 0.5, 0.5, 0.5], ["Pt", "4i", 0, 0.5, 0.2442], ["Ga", "1b", 0, 0, 0.5]], "relaxed_in": "r²SCAN", "starting_structure": "a calculated one from the Alexandria database"}, "ground_state": {"method": "r²SCAN", "program": "dft", "energy_above_hull_meV_per_atom": 60, "magnetic_order": "antiferromagnetic"}, "notes_on_the_results": {"notes": ["The plasma frequency is 3.39 eV in the ab plane and 1.77 along c, with a root mean square of 2.95. On their own k-mesh, these sums have 0.58 states per eV and atom at the Fermi level.", "The resistivity times λ is 14.2 × 10⁻¹⁶ Ω m² in the ab plane and 48.3 along c, with a harmonic mean of 18.6.", "The remaining notes are on the crystal's structure and ground state.", "Only some starts reach its moments, and DFT often gives such a metal moments that the real one lacks, so this one's may not be real.", "The ground state leaves out spin–orbit coupling, which is strong on W, and can change or remove the moments, and with them the order and any gap."]}, "run_times": {"this_property": ["r²SCAN single point with band energies, 25 runs (16 atoms, 392 k-points, spin-polarised): from 21 s (bands at 44 k-points) to 2.9 min (bands at 320 k-points) on 16 vCPUs, summing to 34 min.", "BoltzTraP2, band interpolation and Boltzmann transport, 5 runs (16 atoms, 24 bands): from 4 s (44 irreducible k-points) to 23 s (1,377 irreducible k-points) on 4 vCPUs (AMD EPYC), summing to 49 s.", "BoltzTraP2, band interpolation and Boltzmann transport (16 atoms, 24 bands, 3,750 irreducible k-points): 90 s on 32 vCPUs (AMD EPYC).", "Together these used 10 vCPU-hours."]}}